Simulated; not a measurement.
{"formula": "C16H12K2O6", "space_group": "P2_1/c", "property": "Bader charges", "method": {"name": "r²SCAN+rVV10, with Bader's analysis of the density", "program": "our DFT code", "known_error": "In our tests on over 100 crystals, our DFT code's and VASP's mean charges of an element differed by 0.01 e in the median, and by about 0.3 e at most, in perchlorates, where our DFT code's match a calculation with all the electrons."}, "notes": ["Sites are numbered by element in the order of the structure's list, and are given only where an element's atoms differ by 0.05 e or more.", "A Bader charge is not an oxidation state: in a salt it's usually smaller, and in an alloy it also counts how the atoms share the space.", "Our own script averages the atoms' charges, and gives any maximum of the density on a bond between two like atoms of a non-metal or metalloid to those atoms.", "The remaining notes are on the crystal's structure and ground state.", "The gap in r²SCAN+rVV10 is typically 20 to 30% too narrow, by our tests."], "values": {"mean_charges_e": {"K": 0.88, "H": 0.05, "C": 0.32, "O": -1.26}, "charges_of_unlike_sites_e": {"C1": 1.73, "C2": -0.02, "C3": -0.04, "C4": -0.03, "C5": -0.02, "C6": -0.03, "C7": 0.48, "C8": 0.5, "O1": -1.31, "O2": -1.31, "O3": -1.17}, "mean_basin_volumes_Å3": {"K": 19.8, "H": 6.3, "C": 9.3, "O": 16.5}}, "structure": {"cell": {"a": 18.119, "b": 3.916, "c": 11.206, "beta": 108.36}, "sites": [["K", "4e", 0.0613, 0.1816, 0.1496], ["H", "4e", 0.1917, 0.7118, 0.2439], ["H", "4e", 0.2321, 0.1177, 0.6132], ["H", "4e", 0.3221, 0.5962, 0.7471], ["H", "4e", 0.362, 0.1891, 0.1178], ["H", "4e", 0.4356, 0.6427, 0.5472], ["H", "4e", 0.492, 0.2308, 0.1055], ["C", "4e", 0.1225, 0.7137, 0.9236], ["C", "4e", 0.2022, 0.5956, 0.9281], ["C", "4e", 0.2288, 0.6548, 0.8255], ["C", "4e", 0.2515, 0.0712, 0.5326], ["C", "4e", 0.3015, 0.5457, 0.8263], ["C", "4e", 0.3249, 0.1822, 0.5353], ["C", "4e", 0.3492, 0.1301, 0.4304], ["C", "4e", 0.4678, 0.068, 0.0228], ["O", "4e", 0.0805, 0.6559, 0.3218], ["O", "4e", 0.1012, 0.674, 0.0197], ["O", "4e", 0.4186, 0.2395, 0.4211]], "relaxed_in": "r²SCAN+rVV10", "starting_structure": "a measured one from the Crystallography Open Database"}, "ground_state": {"method": "r²SCAN+rVV10", "program": "our DFT code", "energy_above_hull_meV_per_atom": 178, "magnetic_order": "none"}, "notes_on_the_results": {"notes": ["The basins leave out 4% of the cell, where the density is under 0.001 electrons per bohr³."]}, "run_times": {"this_property": ["Our DFT code, r²SCAN+rVV10 single point with Bader charges (72 atoms, 60 k-points): 45 s on 16 vCPUs (AMD EPYC)."]}}